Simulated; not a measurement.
{"formula": "TmPdAl", "space_group": "Pnma", "property": "electric field gradients and quadrupole couplings", "method": {"name": "r²SCAN", "program": "our DFT code", "known_error": "In our tests on 74 crystals, 83 quadrupole couplings of various elements lay typically 10% from the measured ones, and within 25% four times in five, though small ones can be far off."}, "notes": ["The gradients are for atoms at rest. Vzz is the tensor's principal value of largest size. A coupling is the size of eQVzz/h, for the isotope's tabulated quadrupole moment Q (Stone, IAEA, INDC(NDS)-0833, 2021).", "The gradient at Pd is what is left of large parts that cancel. In our repeats of gradients over 0.3 × 10²¹ V/m² that passed our other checks, our DFT code's and VASP's sizes differed by over a quarter at 3 of 36 sites of Pd and 12 of 55 of Pt.", "In our tests on five metals of lanthanides with 4f in the core, each relaxed in both codes, our DFT code's and VASP's gradients at atoms other than the lanthanide and Pt differed by up to a quarter, and small ones and their asymmetries by more.", "Any hyperfine field from the 4f moments of Tm is left out.", "The remaining notes are on the crystal's structure and ground state.", "Tm is calculated as trivalent, with its 4f electrons held in the core, so their moment and levels are left out. Its PAW file is pslibrary's, regenerated with an added f projector that was set by agreement with VASP."], "caution": "Some of these results are doubtful; see the notes after them.", "values": {"sites": {"Tm": {"Vzz_1e21_V_per_m2": null}, "Pd": {"Vzz_1e21_V_per_m2": 14.2, "asymmetry": 0.41, "isotope": "105Pd", "quadrupole_coupling_size_MHz": 227, "highest_NQR_line_MHz": 65.9}, "Al": {"Vzz_1e21_V_per_m2": -1.23, "asymmetry": 0.84, "Vzz_axis": "at 63° to its shortest bond (to Pd)", "isotope": "27Al", "quadrupole_coupling_size_MHz": 4.36, "highest_NQR_line_MHz": 1.18}}}, "structure": {"cell": {"a": 6.773, "b": 4.38, "c": 7.713}, "sites": [["Tm", "4c", 0.0331, 0.25, 0.1799], ["Pd", "4c", 0.2673, 0.25, 0.8803], ["Al", "4c", 0.1421, 0.25, 0.5611]], "relaxed_in": "r²SCAN", "starting_structure": "a calculated one from the Materials Project"}, "ground_state": {"method": "r²SCAN", "program": "our DFT code", "energy_above_hull_meV_per_atom": 0, "magnetic_order_without_4f_moments": "none"}, "notes_on_the_results": {"notes": ["In 10²¹ V/m², Vzz comes out as +11.1 (asymmetry 0.06) at Tm. That isn't given as a value, since the 4f electrons are frozen as a round shell, which leaves out their own gradient.", "By Löwdin's projections, Al's p orbital along the axis of Vzz holds 0.88 electrons, and the two across it 0.78 each on average. These counts move charge from anions to cations, so they compare only between sites with like neighbours, and to about 0.03 electron. In our tests an imbalance of under 0.2 electron followed the gradient poorly.", "At Pd, a coarser mesh of k-points may change the gradient by up to a quarter, or by 0.04 × 10²¹ V/m² where it is small.", "Where the asymmetry is near 1, Vzz's sign and axis say little.", "The remaining notes are on the crystal's structure and ground state.", "Learned potentials relaxed some other structures of this formula and put them higher, and DFT didn't calculate them, so one may still be lower."]}, "run_times": {"this_property": ["Our DFT code, r²SCAN single point with electric field gradients, 2 runs (12 atoms): 9 s (400 k-points) and 13 s (840 k-points) on 16 vCPUs (AMD EPYC).", "Our DFT code, r²SCAN single point (12 atoms, 400 k-points): 13 s on 16 vCPUs (AMD EPYC).", "Together these used 9.3 vCPU-minutes."]}}